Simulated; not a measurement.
{"formula": "Li3Sb", "space_group": "Fm-3m", "property": "elastic stiffness", "method": {"name": "r²SCAN, from the stresses under strains of about 1% with the atoms relaxed, at 0 K", "program": "dft", "known_error": "In our tests of r²SCAN on semiconductors and insulators without moments, the bulk modulus was typically 6% from the measured one (167 crystals), and the shear modulus 4%, mostly too high (57)."}, "notes": ["The constants are the independent ones, in Voigt's notation.", "The first three moduli are a polycrystal's, as Hill's means of Reuss's and Voigt's bounds, and they give the sound speeds and the Debye temperature. The hydrostatic bulk modulus is a single crystal's, in the limit of zero pressure. The minimum conductivity is Cahill's estimate of what vibrations alone would carry in the same solid fully disordered, at high temperature, and isn't the crystal's.", "An elastically stable crystal can still have unstable vibrations.", "The values leave out spin–orbit coupling.", "The remaining notes are on the crystal's structure and ground state.", "A real form can lie above another if it is made at high pressure or temperature. DFT can also misrank two forms, as r²SCAN puts rutile above anatase, and hcp Co above bcc.", "With spin–orbit coupling a gap in r²SCAN is usually too narrow, so it needn't be nearer the real one than the gap without."], "caution": "Some of these results are doubtful; see the notes after them.", "structure": {"cell": {"a": 6.546}, "sites": [["Li", "4a", 0, 0, 0], ["Li", "8c", 0.25, 0.25, 0.25], ["Sb", "4b", 0.5, 0.5, 0.5]], "relaxed_in": "r²SCAN", "starting_structure": "a measured one from the Crystallography Open Database"}, "values": {"bulk_modulus_GPa": 33.6, "shear_modulus_GPa": 28.0, "young_modulus_GPa": 65.7, "poisson_ratio": 0.17, "elastically_stable": true, "elastic_constants_GPa": {"C11": 48.6, "C12": 26.1, "C44": 50.5}, "density_g_per_cm3": 3.38, "hydrostatic_bulk_modulus_GPa": 33.6, "bulk_modulus_bounds_GPa": [33.6, 33.6], "shear_modulus_bounds_GPa": [21.1, 34.8], "universal_anisotropy_index": 3.2, "bulk_over_shear_modulus": 1.2, "young_moduli_along_x_y_z_GPa": [30.4, 30.4, 30.4], "linear_compressibilities_along_x_y_z_per_TPa": [9.92, 9.92, 9.92], "longitudinal_sound_speed_km_per_s": 4.58, "transverse_sound_speed_km_per_s": 2.88, "mean_sound_speed_km_per_s": 3.17, "debye_temperature_K": 363, "minimum_lattice_thermal_conductivity_W_per_m_K": 0.85}, "measured": ["Measured: density 3.29 g/cm³ (β).", "Measured: density 3.34 g/cm³ (β, BiF3 type, X-ray density)."], "ground_state": {"method": "r²SCAN", "program": "dft", "energy_above_hull_meV_per_atom": 10, "magnetic_order": "none"}, "notes_on_the_results": {"notes": ["The crystal is so anisotropic that its polycrystal's shear modulus, and what follows from that, is only a rough guide.", "The remaining notes are on the crystal's structure and ground state.", "The crystal lies 10 meV per atom above another structure of this formula, a measured one (COD 1010289) in space group P6_3/mmc.", "Without spin–orbit coupling, a narrow gap in r²SCAN of a compound of Sb, Te, Hg or Tl can be too wide as well as too narrow."]}, "run_times": {"this_property": ["r²SCAN relaxation in a fixed cell for the elastic constants, 2 runs (4 atoms, 7×7×7 k-mesh, 3 steps): 6 s each on 4 vCPUs (AMD EPYC)."]}}